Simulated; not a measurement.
{"title": "On GaN(0001), with three Cl for every four top Ga atoms, one Ga atom takes 2 dmae in exchange for the surface's halide", "sort": "ligand exchange", "process": "A model of a step in thermal atomic layer etching. Materials and reagents are varied systematically, so this pair needn't be a known or workable etch.", "surface": "GaN(0001), with three Cl for every four top Ga atoms. The reacting atom is one of the top Ga atoms, chosen for its bonds to Cl. It starts with 3 N and 2 Cl as neighbours, of which no Cl is terminal.", "notation": "Each energy is that of its equation's right side less the left, so it's negative where energy is released. What isn't in square brackets is a gas. dmae is 2-dimethylaminoethoxide.", "series": [{"series": "On chlorides, heavier halides and chlorinated surfaces, a metal atom takes 2 dmae in exchange for the surface's halide", "what_changes": "the surface", "here": "GaN(0001), with three Cl for every four top Ga atoms"}, {"series": "On GaN(0001), with three Cl for every four top Ga atoms, one Ga atom takes 2 of an anionic ligand in exchange for the surface's halide", "what_changes": "the ligand", "here": "dmae"}, {"series": "On GaN(0001), with three Cl for every four top Ga atoms, one Ga atom takes one dmae after another", "what_changes": "their number", "here": 2}], "method": {"slab": "The slab was cut from the bulk crystal, with 4 bilayers, and H on three in four of the back's N atoms, which fills its bands. The lowest 2 bilayers and those H are held. For this record DFT relaxed all but the 57 held atoms of the slab's 114 (Ga₄₈N₄₈H₉Cl₉), in a periodic cell of 11.01 by 11.01 Å at 120° (1.05 nm²) that is 32.5 Å high.", "dft": "Plane-wave PAW DFT in our DFT code, with a cutoff of 570 eV (around which the plane waves fade out), a 2×2 mesh of k-points shifted from Γ by 0.5 and 0.5 of a step, Gaussian smearing of 0.02 eV and a dipole correction. Each gas is one molecule in a box, at the same cutoff. Structures were converged on r²SCAN+rVV10's own forces, to 0.03 eV/Å unless a doubt says otherwise, by our optimiser, in which a learned potential only chooses the next point. Each energy is then a single point with a search for lower electronic states, magnetic ones included. The values in HSE06-D3(BJ), rev-vdW-DF2, RPBE and ωB97M-V are such single points on r²SCAN+rVV10's structures, and not those methods' own minima or saddles. RPBE has no dispersion term, so can put a state that dispersion binds, as it does a large adsorbed molecule, far too high.", "search": "Each changed surface was searched with the potential PET-MAD-S 1.6, learned from r²SCAN without spin, with D3(BJ) added, in 192 to 576 relaxations from random starts, short hot dynamics, ligands placed anew and hops of anions. Only forms in which every ligand is whole and bonded to the reacting atom, and no other metal atom has moved by over 1.6 Å, were counted. Those counts include a deeper search, from new starts and with more moves of anions, for the surface with 2 dmae on its Ga atom and 2 Cl fewer. Molecules' shapes and spins were searched with the learned potential OrbMol-v2. DFT relaxed the lowest one or few of each, and its own lowest is given. A lower form may exist."}, "known_errors": ["This sort missed our check against the temperatures at which chlorosilanes and TiCl₄ begin to etch fluoride powders, which tests only an order. Over 17 cases, the energy of an atom's whole removal from one flat face in r²SCAN+rVV10 put 28 of 38 like pairs (74%) in the measured order, where the mark was 75% and chance gives 50%. Those cases rest on seven slabs, and no other ligand or sort of surface was tested.", "A search with twice the effort and another seed led DFT to a form of one of the changed surfaces over 0.1 eV lower in 11 of 46 repeated cases (by up to 1.33 eV). Those repeats were made without any deeper search. On halides, slabs with 1.5 to 2.1 times the atoms changed 12 cases' energies by 0.076 eV on average (2.1% of their mean size), and by at most 0.22. VASP, on the same structures and where it found the same total moments, changed 26 cases' energies by 0.035 eV on average (1.3% of their mean size), and by at most 0.18. A finer k-mesh changed 24 cases' energies by 0.007 eV on average (0.2% of their mean size), and by at most 0.08.", "With two or more ligands on the atom, one search alone can miss a far lower form. ", "Molecules and crystals passed our check of the changes between like cases, against measured or tabulated enthalpies, which include the vibrations that these energies lack. r²SCAN+rVV10's mean errors, with their shares of the enthalpies' mean size, were 0.17 eV (5%) for 19 sublimations of halides, 0.10 eV (9%) for 13 gaseous dimers and adducts, 0.31 eV (33%) for 9 gas reactions that each exchange two to four F for Cl (half of it from InF₃ alone) and 0.33 eV (35%) for 4 reactions that form gaseous acetylacetonates. In the first two groups its values mostly lie above the enthalpies. On r²SCAN+rVV10's structures the four shares were 4, 8, 50 and 52% in HSE06-D3(BJ); 11, 10, 39 and 46% in rev-vdW-DF2; 43, 42, 41 and 53% in RPBE; 4, 5, 35 and 24% in ωB97M-V.", "Energies are electronic ones, extrapolated to no smearing, with no zero-point, thermal or entropy terms and no spin–orbit coupling. They hold for this slab and coverage, and the slab's size wasn't varied for this case.", "These are differences between minima. No barrier was calculated, nor any decomposition of the ligands, and each gas is the one written molecule, though some would condense or form larger ones."], "doubts": ["The slab is undoped, so the field of the crystal's spontaneous polarisation isn't screened by carriers.", "Some of these results are doubtful; see the notes after them."], "values": [{"quantity": "energy to take up the last ligand from its acid", "definition": "[the surface with 1 dmae on its Ga atom and 1 Cl fewer] + Hdmae → [the surface with 2 dmae on its Ga atom and 2 Cl fewer] + HCl", "eV": {"r²SCAN+rVV10": 0.44, "HSE06-D3(BJ)": 0.55, "rev-vdW-DF2": 0.45, "RPBE": 1.11}, "agreement": "The 3 methods with dispersion agree on the sign, and span 0.11 eV, or 25% of r²SCAN+rVV10's value. RPBE, without dispersion, has the same sign as r²SCAN+rVV10."}], "notes": ["In the search for the surface with 2 dmae on its Ga atom and 2 Cl fewer, the learned potential met a form 0.16 eV below its own lowest, in which a ligand was no longer bonded to the reacting atom, and which DFT didn't calculate. That form was passed over, so the state may be metastable.", "With 2 dmae, a ligand is mainly bonded to a neighbouring Ga atom."], "states": {"about": "All of these are r²SCAN+rVV10's, unless a key names another method. An atom's number is its place in the cell, and a bonded neighbour is any atom within about 1.3 times the sum of the covalent radii. A slab's gap and edges are those of the whole thin slab at its k-points, surface states and underside included, so they aren't the material's own. Those points omit Γ, so they can overstate even the slab's gap, and serve only to compare states. The dipole is the whole cell's, and is positive where its positive end is on top. Numbers differ from state to state. Positions are those of the reacting atom, its ligands and their bonded neighbours, or of the atoms around a vacancy, with the vacuum along +z.", "each": [{"state": "the starting surface", "formula": "Ga₄₈N₄₈H₉Cl₉", "bonded_neighbours_Å": {"Ga90": "N74 1.95, N78 1.97, N81 1.98, Cl111 2.58, Cl107 2.64"}, "bonds_that_tie_it_to_the_surface_Å": {"Ga90": [1.95, 1.97, 1.98, 2.58, 2.64]}, "bader_charges_e": {"Ga90": 1.68}, "gap_eV": {"r²SCAN+rVV10": 3.03, "HSE06-D3(BJ)": 3.75}, "band_edges_from_the_vacuum_eV": {"r²SCAN+rVV10": {"highest_filled": -7.92, "lowest_empty": -4.89}, "HSE06-D3(BJ)": {"highest_filled": -8.5, "lowest_empty": -4.75}}, "dipole_e_Å": -2.03, "positions_Å": "N74 3.71 -0.10 14.73; N78 3.63 3.10 14.79; N81 6.39 1.68 14.70; Ga90 4.57 1.50 15.44; Cl107 2.76 0.96 17.29; Cl111 6.00 0.35 17.26"}, {"state": "the surface with 1 dmae on its Ga atom and 1 Cl fewer", "formula": "Ga₄₈C₄H₁₉N₄₉OCl₈", "other_starts_relaxed_by_dft_lie_higher_by_eV": [0.08, 0.08, 0.11], "bonded_neighbours_Å": {"Ga90": "N74 1.96, N78 1.98, N81 2.02, O114 2.08, Cl110 2.57"}, "bonds_that_tie_it_to_the_surface_Å": {"Ga90": [1.96, 1.98, 2.02, 2.57]}, "ligands'_bonds_to_metal_atoms_Å": ["dmae: O114–Ga87 2.02, O114–Ga90 2.08"], "rise_from_its_starting_place_Å": 0.04, "bader_charges_e": {"Ga90": 1.73, "O114": -1.22, "N117": -1.03, "sum over the ligands": -0.61}, "gap_eV": {"r²SCAN+rVV10": 1.08, "HSE06-D3(BJ)": 1.88}, "dipole_e_Å": -1.72}, {"state": "the surface with 2 dmae on its Ga atom and 2 Cl fewer", "formula": "Ga₄₈C₈H₂₉N₅₀O₂Cl₇", "other_starts_relaxed_by_dft_lie_higher_by_eV": [0.0, 0.0, 0.0], "bonded_neighbours_Å": {"Ga90": "N78 1.96, N81 1.99, N74 2.00, O113 1.99"}, "bonds_that_tie_it_to_the_surface_Å": {"Ga90": [1.96, 1.99, 2.0]}, "ligands'_bonds_to_metal_atoms_Å": ["dmae: O113–Ga87 2.04, O113–Ga90 1.99", "dmae: O129–Ga90 2.41, O129–Ga91 1.99, O129–Ga94 2.25"], "rise_from_its_starting_place_Å": 0.02, "bader_charges_e": {"Ga90": 1.76, "O113": -1.22, "N116": -1.03, "O129": -1.21, "N132": -1.03, "sum over the ligands": -1.25}, "gap_eV": {"r²SCAN+rVV10": 1.07, "HSE06-D3(BJ)": 1.88}, "band_edges_from_the_vacuum_eV": {"r²SCAN+rVV10": {"highest_filled": -5.13, "lowest_empty": -4.05}, "HSE06-D3(BJ)": {"highest_filled": -5.82, "lowest_empty": -3.93}}, "dipole_e_Å": -1.53, "positions_Å": "N74 3.75 -0.04 14.64; N78 3.59 3.21 14.76; N81 6.35 1.63 14.76; Ga87 1.99 0.11 15.39; Ga90 4.49 1.62 15.46; Ga91 4.69 4.67 15.41; Ga94 7.27 3.21 15.48; O113 3.11 1.08 16.80; C114 3.33 1.06 18.23; C115 2.26 0.32 18.99; N116 2.61 0.21 20.40; C117 1.42 -0.03 21.20; C118 3.60 -0.82 20.66; H119 3.34 2.09 18.57; H120 4.31 0.61 18.41; H121 2.08 -0.67 18.53; H122 1.33 0.89 18.92; H123 0.92 -0.98 20.93; H124 0.70 0.78 21.05; H125 1.69 -0.07 22.25; H126 3.25 -1.82 20.38; H127 4.52 -0.62 20.10; H128 3.85 -0.81 21.72; O129 5.43 3.42 16.77; C130 5.55 3.55 18.21; C131 4.42 4.37 18.81; N132 4.60 4.53 20.24; C133 3.95 5.74 20.71; C134 4.13 3.37 20.98; H135 5.60 2.54 18.62; H136 6.49 4.06 18.45; H137 3.44 3.94 18.55; H138 4.45 5.35 18.35; H139 2.85 5.71 20.60; H140 4.32 6.60 20.16; H141 4.18 5.88 21.77; H142 4.34 3.51 22.04; H143 3.04 3.21 20.86; H144 4.63 2.46 20.65"}, {"state": "Hdmae", "formula": "C₄H₁₁NO", "bonded_neighbours_Å": {"H1": "O2 0.97"}, "bader_charges_e": {"H1": 0.57, "O2": -1.14, "N5": -1.05}}, {"state": "HCl", "formula": "HCl", "bonded_neighbours_Å": {"H1": "Cl2 1.28"}, "bader_charges_e": {"H1": 0.29, "Cl2": -0.29}}]}, "notes_on_the_results": {"doubts": ["In the surface with 2 dmae on its Ga atom and 2 Cl fewer the ligands come within 3.0 Å of their periodic images, so its energy is that of a crowded layer."]}, "run_times": ["r²SCAN+rVV10 relaxation in our DFT code, with the learned potential PET-MAD choosing the steps, 9 runs (114 to 144 atoms): 104 to 582 s each on 16 vCPUs (AMD EPYC, Intel Xeon).", "r²SCAN+rVV10 single point in our DFT code, with a search for lower electronic states, 9 runs (114 to 144 atoms): 178 to 999 s each on 16 vCPUs (AMD EPYC, Intel Xeon, Intel Xeon 6975P-C).", "search for low forms with the learned potential PET-MAD and D3(BJ), 4 runs (114 to 144 atoms): 2,560 to 3,762 s each on 16 vCPUs (AMD EPYC).", "rev-vdW-DF2 single point in our DFT code, with a search for lower electronic states, 3 runs (114 to 144 atoms): 173 to 325 s each on 16 vCPUs (AMD EPYC, Intel Xeon, Intel Xeon 6975P-C).", "RPBE single point in our DFT code, with a search for lower electronic states, 3 runs (114 to 144 atoms): 128 to 293 s each on 16 vCPUs (AMD EPYC, Intel Xeon 6975P-C).", "HSE06-D3(BJ) single point in our DFT code, with a search for lower electronic states, 3 runs (114 to 144 atoms): 27 to 36 s each on one H100.", "ωB97M-V single point in our DFT code, with a search for lower electronic states (114 atoms): 77 s on one H100.", "search for a molecule's low forms with the learned potential OrbMol-v2, 2 runs (2 to 17 atoms): 9 to 43 s each on 8 vCPUs (AMD EPYC).", "r²SCAN+rVV10 relaxation of a molecule in our DFT code, with the learned potential OrbMol-v2 choosing the steps, 2 runs (2 to 17 atoms): 13 to 22 s each on 16 vCPUs (AMD EPYC).", "r²SCAN+rVV10 single point of a molecule in our DFT code, with a search for lower electronic states, 2 runs (2 to 17 atoms): 37 to 51 s each on 8 vCPUs (AMD EPYC).", "rev-vdW-DF2 single point of a molecule in our DFT code, with a search for lower electronic states, 2 runs (2 to 17 atoms): 21 to 31 s each on 8 vCPUs (AMD EPYC).", "RPBE single point of a molecule in our DFT code, with a search for lower electronic states, 2 runs (2 to 17 atoms): 9 to 18 s each on 8 vCPUs (AMD EPYC).", "HSE06-D3(BJ) single point of a molecule in our DFT code, with a search for lower electronic states (17 atoms): 17 s on one H200.", "ωB97M-V single point of a molecule in our DFT code, with a search for lower electronic states (17 atoms): 19 s on one H200.", "HSE06-D3(BJ) single point of a molecule in our DFT code, with a search for lower electronic states (2 atoms): 17 s on 8 vCPUs (AMD EPYC).", "ωB97M-V single point of a molecule in our DFT code, with a search for lower electronic states (2 atoms): 60 s on 8 vCPUs (AMD EPYC)."]}